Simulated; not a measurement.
{"formula": "CrMn4Co10Si5", "space_group": "R-3m", "property": "orbital make-up of the electronic states", "method": {"name": "r²SCAN, with Löwdin's projections of the states", "program": "our DFT code", "known_error": "In our tests on 61 crystals, our DFT code and VASP agreed within 0.05 eV on a centre and 1 point on a share nine times in ten, but another choice of orbitals often changes a share by 10 to 60% of itself, and typically moves a centre by 0.1 eV, or by 0.3 for an early metal's d and 0.7 for a metal's p."}, "notes": ["Our DFT code projects the states on free atoms' orbitals, made orthogonal by Löwdin's method, and our own script averages over energy, so counts and shares are approximate.", "A shell's centre is the mean energy of the middle 80% of its filled states, over all its element's atoms, and its marks are the means around their 10% and 90% points. Its count includes its share of the bonds, so a formally empty shell has one too.", "Energies are from the Fermi level, and states are counted down to −12 eV, or −17 for Cr 3d and Si 3p. A shell may have gaps between its marks, so its centre is a mean and needn't be a level. Weight in a distant band can pull a mark far out, and the centre too.", "Densities of states are of both spins, and are converged to about 5%, except beside narrow peaks and in dips. Those at the Fermi level are averaged over about 0.1 eV, so beside a steep edge they take in its tail.", "The rest of the states lies in shells that aren't named, such as most elements' outer s, or in no orbital, as between the atoms. Most metals' empty p shells aren't projected on, so their neighbours' counts and shares take in part of that weight.", "The remaining notes are on the crystal's structure and ground state.", "r²SCAN can give a metal moments that are too large, or that the real one lacks, and can choose the wrong order."], "values": {"filled_shells": {"Cr 3d": {"electrons_per_atom": 5.2, "centre_eV": -2.13, "lower_mark_eV": -5.3, "upper_mark_eV": -0.4}, "Mn 3d": {"electrons_per_atom": 5.8, "centre_eV": -2.5, "lower_mark_eV": -5.0, "upper_mark_eV": -0.9}, "Co 3d": {"electrons_per_atom": 8.0, "centre_eV": -2.23, "lower_mark_eV": -4.5, "upper_mark_eV": -0.9}, "Si 3p": {"electrons_per_atom": 3.2, "centre_eV": -4.76, "lower_mark_eV": -6.8, "upper_mark_eV": -1.9}}, "states_at_the_fermi_level_per_eV_per_atom": 0.27, "mean_states_per_eV_per_atom_in_ranges_from_the_fermi_level": {"−1.5 to 0 eV": 1.28, "−0.3 to 0 eV": 0.35, "0 to 0.3 eV": 0.25, "0 to 1.5 eV": 0.25}, "shares_at_the_fermi_level_percent": {"Co 3d": 40, "Mn 3d": 22, "Cr 3d": 15, "Si 3p": 13, "the rest": 10}, "states_at_the_fermi_level_per_eV_per_atom_of_its_element": {"Cr 3d": 0.82, "Mn 3d": 0.3, "Co 3d": 0.21, "Si 3p": 0.14}}, "structure": {"cell": {"a": 3.949, "c": 48.37}, "sites": [["Cr", "3a", 0, 0, 0], ["Mn", "6c", 0, 0, 0.2], ["Mn", "6c", 0, 0, 0.4], ["Co", "6c", 0, 0, 0.0499], ["Co", "6c", 0, 0, 0.15], ["Co", "6c", 0, 0, 0.2501], ["Co", "6c", 0, 0, 0.3499], ["Co", "6c", 0, 0, 0.4499], ["Si", "3b", 0, 0, 0.5], ["Si", "6c", 0, 0, 0.1002], ["Si", "6c", 0, 0, 0.3002]], "relaxed_in": "r²SCAN", "starting_structure": "a calculated one from the Materials Project"}, "ground_state": {"method": "r²SCAN", "program": "our DFT code", "energy_above_hull_meV_per_atom": 0, "magnetic_order": "ferromagnetic"}, "notes_on_the_results": {"notes": ["Within 1.5 eV of the Fermi level the density of states, per eV and atom and averaged over about 0.1 eV, is highest (3.00) at −1.35 eV. It stays above half of that from −2.03 to −0.98 eV, which reaches beyond those 1.5 eV. Within 1.5 eV of the Fermi level it is lowest (0.17) at +1.10 eV."]}, "run_times": {"this_property": ["Our DFT code, r²SCAN single point with density of states (20 atoms, 10×10×10 k-mesh, 19×19×19 k-mesh for the density of states, spin-polarised): 4.0 min on 16 vCPUs (AMD EPYC)."]}}